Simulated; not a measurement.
{"step": "MoO(NH2)(OH)* + H* → MoO(NH2)* + H2O*", "face": "β-Mo₂N(001)", "about": "Part of a network of reactions for the thermal atomic layer deposition of Mo2N on itself. The slab was cut from the crystal at rev-vdW-DF2's lattice (a = 4.244, c = 7.987 Å), and is 10.3 Å thick, with its lowest 67% of atoms held and Mo and N outermost. In rev-vdW-DF2 it had the lowest surface energy of 12 endings with the film's own formula, of 8 low-index faces that aren't polar, each in its smallest cell. In rev-vdW-DF2's tests of this slab with Cl, CO and an adatom, a finer k-mesh than the energies' moved an energy of adsorption by up to 0.03 eV (1.3%), a wider cell (where the site was the same) by 0.01 eV (0.4%), and more held layers by 0.01 eV (0.6%), where the percentages are of those energies' mean size. In rev-vdW-DF2 3.5% of the bulk crystal's phonon modes are imaginary, down to 125i cm⁻¹, so it may distort, though this slab didn't. By that functional's static energies this ending would take up more N wherever the film is stable, so a lone fragment here binds to a face that would probably be partly covered. Vibrations are taken on a rigid slab, so by the reduced mass the stretch of a bond to one of its N, other than H's, can be a quarter or more too low. The film is taken to be this form of the crystal, though it may grow in another, or be amorphous.", "method": "Plane-wave PAW DFT in our DFT code. rev-vdW-DF2 made the structures and vibrations, from starts that learned potentials proposed, and r²SCAN+rVV10, optB88-vdW and RPBE are single points on those structures. optB88-vdW is close kin to rev-vdW-DF2, so their agreement shows little, and RPBE has no dispersion, so it binds large fragments too weakly. A star marks what is adsorbed. Each fragment is alone in its cell on a clean face, where a film that grows is crowded and rough. Energies are electronic, with no zero-point energy unless they say so. The slab is Mo72N36, with its lowest 72 atoms held, in a cell of 1.08 nm² by 27.5 Å, with a dipole correction. Its k-mesh is 2×2 shifted for structures and 3×3 shifted for energies, which are extrapolated from a Gaussian smearing of 0.2 eV. Each energy had a search for lower electronic states. rev-vdW-DF2's also tested for a magnet, and the other methods have spin only where it found one. Wavenumbers are with the slab held still, so by the reduced mass the stretch of a bond to one of its atoms is too low, by up to about half where that atom is much the lighter. Reactants and products are each at their lowest found, and apart, from runs that aren't among those timed here. Atoms count as bonded within 1.22 times the sum of their covalent radii plus 0.1 Å, and hollows of different stacking aren't told apart.", "search": "The learned potential PET-MAD began 36 scans and 80 guesses with the bonds half made, and refined the lowest. Another learned potential climbed from 32 copies of the lowest tops. DFT tried 2 of the lowest paths, and a lower one may exist. Moves between sites and conformers are taken to be faster than the step. One calculator jumped between all these structures, which is the likely cause of any warning on its trajectory's energy.", "known_errors": ["Against 15 barriers of small molecules on Ru, Rh, Ir and NiAl, derived from measurements (three are those of functionals that match molecular beams, one of them RPBE), the mean absolute error was 0.41 eV (46% of the mean size) in rev-vdW-DF2, 0.50 (55%) in r²SCAN+rVV10, 0.35 (39%) in optB88-vdW and 0.16 (18%) in RPBE. On average rev-vdW-DF2 put the 7 from the gas 0.56 eV (77%) too low, the 5 splittings on the surface 0.29 eV (31%) too low and the 3 recombinations 0.28 eV (22%) too high. In rev-vdW-DF2, 29 differences between them of over 0.2 eV (0.87 on average) were 58% off, and 86% had the right sign. So rev-vdW-DF2 missed our pass mark (0.2 eV and 25%, with differences under 50% off and 85% right in sign). RPBE met it. Trends between faces are barely tested. No measured case had a halogen, a precursor or a large ligand, or was on Mo or a silicide.", "In all 26 whole reactions that were checked against tabulated enthalpies (of metal halides, carbonyls and RuO₄), all four methods put the way from the gaseous precursor to the film too far uphill, by a mean 1.6 to 1.9 eV a molecule (47% to 57% of the mean size). Their spread doesn't show this error, and how it's shared among the steps is unknown.", "A random 162 steps were searched again on PET-MAD alone, about three times as hard and from another seed. In rev-vdW-DF2 its top was over 0.1 eV lower (about 14% of a typical barrier) in 24, and that much higher in 11. Only 10 of the lower ones were converged saddles that lead to the products, and those were at most 0.5 eV lower.", "As a test of the program alone, VASP made r²SCAN+rVV10 single points on the same structures for 1099 steps of smaller fragments without spin. Its barriers differed from our DFT code's by a mean 0.004 eV (0.6% of their mean size), and by at most 0.03."], "outcome": "The top is a saddle that was converged on DFT's forces, with a negative curvature along its mode. DFT relaxations from its two sides gave the structures before and after it. Those could stop at 0.05 eV/Å, so either may be a shelf and no true minimum. It's the highest point of a path of several stages, not all of which DFT followed.", "top_above_the_reactants_eV": {"rev-vdW-DF2": 1.72, "r²SCAN+rVV10": 1.82, "optB88-vdW": 1.66, "RPBE": 1.54, "range": "0.28 eV, 17% of their mean size (0.16 eV without RPBE)"}, "reaction_energy_eV": {"rev-vdW-DF2": 0.72, "r²SCAN+rVV10": 0.78, "optB88-vdW": 0.69, "RPBE": 0.54, "range": "0.24 eV, 35% of their mean size (0.09 eV without RPBE)", "signs": "agree"}, "rates": {"about": "By transition-state theory, at kT/h over the highest in free energy of the top and the two sides, with no tunnelling, diffusion or count of equivalent paths. Where two fragments meet, a constant is per site, and is to be multiplied by both coverages. The adsorbate's atoms vibrate harmonically on a rigid slab, with imaginary modes and those under 50 cm⁻¹ raised to that, which understates the entropy of what is loosely bound.", "°C": [200, 300, 400], "forward": {"rev-vdW-DF2_zero_point_change_to_the_top_eV": 0.05, "rev-vdW-DF2_prefactor_over_the_top_at_300_°C_per_s": "6.0e+12", "log10_rate_constant_per_s": {"rev-vdW-DF2": [-6.1, -2.8, -0.5], "r²SCAN+rVV10": [-7.2, -3.7, -1.3], "optB88-vdW": [-5.4, -2.2, 0.0], "RPBE": [-4.1, -1.2, 0.9], "range": [3.1, 2.5, 2.2], "range_without_RPBE": [1.8, 1.5, 1.3]}}, "backward": {"rev-vdW-DF2_zero_point_change_to_the_top_eV": -0.09, "rev-vdW-DF2_prefactor_over_the_top_at_300_°C_per_s": "3.3e+11", "log10_rate_constant_per_s": {"rev-vdW-DF2": [1.9, 3.5, 4.6], "r²SCAN+rVV10": [1.5, 3.2, 4.4], "optB88-vdW": [2.3, 3.8, 4.9], "RPBE": [2.0, 3.6, 4.7], "range": [0.8, 0.6, 0.5], "range_without_RPBE": [0.8, 0.6, 0.5]}}}, "in_rev-vdW-DF2": {"apart": {"MoO(NH2)(OH)*": "Mo to 4 Mo; N to 1 Mo; O to 1 Mo (×2)", "H*": "H to 4 Mo", "MoO(NH2)*": "Mo to 4 Mo; N to 1 Mo; O to 1 Mo", "H2O*": "O to 1 Mo"}, "along_the_path": {"before": {"eV_against_the_top_on_the_structures_mesh": -0.5, "parting_Mo1–O5_Å": 1.97, "forming_O5–H8_Å": 2.36, "bonded": "Mo to 4 Mo; N to 1 Mo; O to 1 Mo; H to 1 N"}, "top": {"eV_against_the_top_on_the_structures_mesh": 0.0, "parting_Mo1–O5_Å": 2.14, "forming_O5–H8_Å": 1.39, "bonded": "Mo to 4 Mo; N to 1 Mo; O to 1 Mo; H to 1 N"}, "after": {"eV_against_the_top_on_the_structures_mesh": -0.54, "parting_Mo1–O5_Å": 2.33, "forming_O5–H8_Å": 0.99, "bonded": "Mo to 4 Mo; N to 1 Mo; O to 1 Mo"}}, "at_the_top": {"bonds_to_the_slab_Å": {"Mo1–Mo(s)": [2.46, 2.79, 2.81, 3.2], "N2–Mo(s)": [2.15], "O7–Mo(s)": [2.04], "H8–N(s)": [1.21]}, "own_bonds_Å": {"Mo1–N2": 2.13, "N2–H3": 1.03, "N2–H4": 1.02, "Mo1–O5": 2.14, "O5–H6": 0.98, "Mo1–O7": 1.83}, "bader_charge_e": -0.4, "bader_charges_e": {"Mo1": 1.15, "N2": -1.17, "H3": 0.36, "H4": 0.36, "O5": -1.14, "H6": 0.53, "O7": -1.0, "H8": 0.51}, "work_function_eV": {"clean": 4.15, "with_it": 4.11}, "d_band_centre_of_the_bonded_atoms_when_clean_eV": -0.3, "largest_move_of_a_slab_atom_Å": 0.23, "wavenumbers_cm-1": "805i 98 119 155 208 238 304 395 405 424 491 530 589 688 708 735 742 779 1126 1248 1506 3321 3429 3636", "structure_Å": "Mo1 0.00 0.00 1.65; N2 -1.93 0.85 1.97; H3 -1.91 1.68 2.58; H4 -2.70 0.24 2.26; O5 0.25 1.92 2.54; H6 1.19 2.15 2.63; O7 0.93 -1.56 1.84; H8 -0.08 2.53 1.34; Mo(s) 1.13 1.02 -0.29; Mo(s) -1.79 -1.81 -0.29; Mo(s) 1.07 -1.86 -0.17; Mo(s) -1.85 1.04 -0.17; N(s) -0.34 2.77 0.18"}}, "run_times": ["a search for a fragment's poses with the learned potential PET-MAD (115 atoms): 1,045 s on 16 vCPUs (AMD EPYC).", "a search for a step's saddles with the learned potential PET-MAD (116 atoms): 3,925 s on 16 vCPUs (Intel Xeon).", "rev-vdW-DF2 search for a saddle and its ends in our DFT code, with the learned potential PET-MAD choosing the steps, 2 runs (116 atoms): 1,008 to 1,233 s each on 16 vCPUs (AMD EPYC, Intel Xeon).", "rev-vdW-DF2 relaxation of a slab in our DFT code (108 atoms): 56 s on 16 vCPUs (AMD EPYC).", "rev-vdW-DF2 single point on a slab in our DFT code, with a search for lower electronic states, 3 runs (108 to 116 atoms): 31 to 1,487 s each on 16 vCPUs (AMD EPYC, Intel Xeon).", "r²SCAN+rVV10 single point on a slab in our DFT code, with a search for lower electronic states, 2 runs (108 to 116 atoms): 227 to 286 s each on 16 vCPUs (AMD EPYC, Intel Xeon).", "optB88-vdW single point on a slab in our DFT code, with a search for lower electronic states, 2 runs (108 to 116 atoms): 95 to 112 s each on 16 vCPUs (AMD EPYC, Intel Xeon).", "RPBE single point on a slab in our DFT code, with a search for lower electronic states, 2 runs (108 to 116 atoms): 84 to 122 s each on 16 vCPUs (Intel Xeon).", "searches for saddles and their ends with a learned potential, and not DFT (116 atoms): 24 s on one shared H100.", "rev-vdW-DF2 force constants of an adsorbate by finite differences in our DFT code, 2 runs (116 atoms): 428 to 874 s each on 16 vCPUs (AMD EPYC)."]}